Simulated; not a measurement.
{"formula": "Rb8Br3Cl4", "space_group": "C2/m", "property": "magnetic ground state among collinear orders", "method": {"name": "r²SCAN+rVV10", "program": "dft", "known_error": "On insulators without a U in our tests, it told rightly whether a magnet has a net moment or is an antiferromagnet in 124 of 135, missed measured ordered moments by 0.4 μB on average, and gave an order to 9 of 22 that really have none. Its competing phases and elements may have used any of our builds. Put on one zero, their energies agreed within 0.13 meV per atom in nine of ten, but about one magnetic run in fifty ended in another state."}, "notes": ["The moments are spins alone, and a site's is that within a sphere whose radius is about 0.4 of its atom's shortest bond.", "A label such as Rb2 counts that element's sites, in the structure's order."], "caution": "Some of these results are doubtful; see the notes after them.", "structure": {"cell": {"a": 13.415, "b": 13.419, "c": 9.487, "beta": 134.97}, "sites": [["Rb", "4g", 0, 0.2541, 0], ["Rb", "4h", 0, 0.2531, 0.5], ["Rb", "4i", 0.2567, 0, 0.5079], ["Rb", "4i", 0.2578, 0, 0.0072], ["Br", "2a", 0, 0, 0], ["Br", "4e", 0.25, 0.25, 0], ["Cl", "2b", 0, 0.5, 0], ["Cl", "2d", 0, 0.5, 0.5], ["Cl", "4f", 0.25, 0.25, 0.5]], "relaxed_in": "r²SCAN+rVV10", "starting_structure": "a calculated one from the Alexandria database"}, "values": {"magnetic_order": "antiferromagnetic", "kind_of_order_is_decided_in_this_method": true, "net_moment_μB_per_formula_unit": 0.0, "site_moments_μB": {"Rb2": [0.01, -0.01], "Rb3": [0.01, -0.01], "Rb4": [0.01, -0.01], "Cl3": [0.01, -0.01]}, "list_of_orders": [{"order": "the ground state's order (spins opposed in all of the Rb3–Rb4 pairs at 4.61 Å, all of the Rb2–Rb4 pairs at 4.68 Å, all of the Rb4–Rb4 pairs at 6.59 Å, all of the Rb3–Rb3 pairs at 6.61 Å, none of the Rb4–Rb4 pairs at 6.62 Å, none of the Rb3–Rb3 pairs at 6.63 Å and half of the Rb2–Rb2 pairs at 6.71 Å)", "energy_meV_per_magnetic_atom": -3.7}, {"order": "spins opposed in none of the Rb3–Rb4 pairs at 4.61 Å, all of the Rb2–Rb4 pairs at 4.68 Å, none of the Rb4–Rb4 pairs at 6.59 Å, none of the Rb3–Rb3 pairs at 6.61 Å, none of the Rb4–Rb4 pairs at 6.62 Å, none of the Rb3–Rb3 pairs at 6.63 Å and all of the Rb2–Rb2 pairs at 6.71 Å", "energy_meV_per_magnetic_atom": -3.5}, {"order": "spins opposed in none of the Rb3–Rb4 pairs at 4.61 Å, half of the Rb2–Rb4 pairs at 4.68 Å, none of the Rb4–Rb4 pairs at 6.59 Å, none of the Rb3–Rb3 pairs at 6.61 Å, all of the Rb4–Rb4 pairs at 6.62 Å, all of the Rb3–Rb3 pairs at 6.63 Å and half of the Rb2–Rb2 pairs at 6.71 Å", "energy_meV_per_magnetic_atom": -3.5}, {"order": "parallel spins", "energy_meV_per_magnetic_atom": 0}]}, "ground_state": {"method": "r²SCAN+rVV10", "program": "dft", "energy_above_hull_meV_per_atom": 32}, "notes_on_the_results": {"notes": ["By their coarse meshes of k-points, the list's energies can be several meV off.", "Spins are opposed in all of the Rb3–Rb4 pairs at 4.61 Å and in all of the Rb2–Rb4 pairs at 4.68 Å. Each spin is spread over several atoms or lies between them. The spin density's absolute value adds up to 0.94 μB per formula unit, and the moments within atomic spheres, without their signs, to 0.10. The state that counts as parallel spins has a net moment of 1.00 μB per formula unit.", "This is the lowest state found from 21 collinear starts. The list's distances and energies, per magnetic atom, are from rougher runs with fewer k-points, on the structure relaxed from parallel spins. With the full k-points, and relaxed only where that promised a gain, this state lies 2.0 meV per magnetic atom below parallel spins. Relaxing this order promised next to no gain, so its structure is the one to which the parallel start relaxed. Most of the moment lies outside the spheres of the atoms that count as magnetic, so these energies aren't couplings between those atoms' spins. The list leaves out the starts that lost their opposed spins, or that were compared only on other k-points, and some higher states. On the structure relaxed from parallel spins, this order lies 2.0 meV per magnetic atom below them with the full k-points, and 2.0 below them with a finer mesh. The atoms that count as magnetic here are 3/4 of the Rb."]}}